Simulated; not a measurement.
{"material": "amorphous SiO₂/largely crystalline HfO₂ with an oxide layer of 75% Zr and 25% Dy", "family": "dipole layers between amorphous silica and largely crystalline hafnia", "design": {"dopant": "Dy", "codopant": "Zr", "share": 75}, "added_cations_1e14_per_cm2": {"Dy": 1.81, "Zr": 5.44}, "method": "Learned potentials made this structure. NEP89 quenched the two films, and PET-MAD relaxed them, and then, with every mass set to 25 u, melted the middle of the stack at 5000 K, held it at 3200 K for 4.5 ps, cooled it to 1400 K in 9 ps and then to 100 K, and relaxed it. r²SCAN in our DFT code at 500 eV (PAW, Γ point, dipole correction) then relaxed it for up to 12 steps, towards 0.12 eV/Å. Atoms tagged 0 stayed where the potentials put them, and those tagged 2 moved as one body. The undoped stacks' and crystalline oxides' values were calculated beforehand in our DFT code, with the same PAW files. A threshold shift is the vacuum step of a blank, which is the same stack with a layer of HfO₂, less this stack's. The learned potential is poor for open 4f shells, so it melted Y in place of Dy, and only the DFT relaxation tells the two apart. There Dy is trivalent, with its 4f electrons held in the core, so their levels are left out of the gap.", "check_against_measurements": "This method missed its check: for six elements, differences between mean shifts were 0.32 V off, where 0.25 was allowed and predicting no change gives 0.44. That supports a large change's direction, and not its size. The other quantities are unchecked. Measured with Dy alone, in other stacks: about −0.25 V from a 1 nm cap, of which an unknown share reached the interface (Van Elshocht et al., Journal of Vacuum Science and Technology B 27, 209, 2009). No measured shift was compared for Zr.", "limits": "There is no silicon channel, gate metal or fixed charge, and the layer was put at the interface by hand. The potentials have no explicit long-range electrostatics. PET-MAD's energies favour large dipoles more than r²SCAN's do, so it probably exaggerates differences between layers. The slab's free faces can set its gap. The melt's height is fixed by an assumed volume for each oxide, which the added thickness mostly repeats.", "note": "This is one small glass. Its step scatters from glass to glass by 0.6 to 1.2 V, depending on the layer, so only the mean of many is a prediction. A state's shares are as our DFT code divides it among the atoms, and another division would give other shares.", "caution": "Some of these results are doubtful; see the notes after them.", "zero_of_the_shifts": "The blank only adds HfO₂ to HfO₂, which should shift nothing, yet its vacuum step lies 0.26 ± 0.05 V from that of the stack with no layer, for an unknown cause. So the zero of these shifts is unsure by about that much, and those from the blank were mostly more negative than the measured ones. This layer's mean shift is negative from the blank and positive from the stack with no layer, so the calculation doesn't show which way it moves a threshold.", "threshold_shift_of_all_cells_V": {"mean": -0.199, "standard_error": 0.063, "cells": 128, "mean_from_the_stack_with_no_layer": 0.065}, "r2SCAN": {"vacuum_step_hafnia_less_silica_eV": 0.486, "slab_gap_eV": 3.851, "highest_filled_state_shares": {"Si": 0.0, "O": 0.93, "Hf": 0.05, "Dy": 0.01, "Zr": 0.0}, "lowest_empty_state_shares": {"Si": 0.01, "O": 0.34, "Hf": 0.09, "Dy": 0.02, "Zr": 0.54}, "threshold_shift_V": -0.883, "largest_force_left_eV_per_angstrom": 0.117, "dopants": {"Dy": {"effective_coordination_number": 5.13, "oxygen_bond_angstrom": 2.268, "share_of_its_oxygens_on_Si": 0.46, "share_of_its_oxygens_on_Hf": 0.46}, "Zr": {"effective_coordination_number": 5.54, "oxygen_bond_angstrom": 2.112, "share_of_its_oxygens_on_Si": 0.44, "share_of_its_oxygens_on_Hf": 0.56}}, "Si_O_Si_bridges": 39, "oxygens_on_one_Si": 18, "O_O_bonds": 0}, "structure_from_the_learned_potentials": {"cell_angstrom": [10.5, 10.5, 30.0], "elements": "Si O O Si Si Si Si O O Si Si O Si O O O O O O Si O O Si O O O O Si O Si O Si O O O O O O Si O O O Si O Si O Si Si O Si O Si Si O O Si O O O O O O O Si O Si O O O O O O O O O O Hf O O O O O O Hf Hf O Hf Hf Hf Hf O Hf O O Hf Hf Hf O O O O O O Hf Hf O O O O O O O Hf O O Hf O O O O O Hf O Hf O O O O O O O Hf O Hf O Hf Hf O O O Hf O Hf Hf Dy O Zr Zr Zr O O Zr O Zr O Dy O O Zr O O O O O O O O", "tags": "11100111110010101000110110011010100010101011100001110010100110110111010111121121121111111211121121112122112111212211122121112212122112112111221111111111111111111111111", "positions_angstrom": [[5.114, 1.952, 13.688], [4.638, 7.214, 10.94], [6.199, 9.098, 12.011], [3.596, 3.694, 6.606], [5.059, 10.08, 8.426], [7.525, 3.983, 13.249], [3.317, 5.353, 14.173], [6.111, 3.157, 13.286], [1.368, 2.799, 12.001], [4.737, 8.795, 11.327], [6.963, 6.134, 8.193], [6.933, 4.547, 8.484], [2.61, 1.824, 11.649], [4.485, 0.013, 5.215], [7.815, 4.536, 14.732], [4.47, 0.942, 7.73], [3.101, 5.826, 12.627], [0.477, 1.61, 7.873], [4.698, 9.013, 7.278], [1.615, 8.083, 7.065], [3.584, 9.086, 12.419], [10.384, 5.947, 9.272], [4.222, 6.594, 6.559], [8.341, 4.166, 10.389], [7.199, 5.25, 12.277], [10.227, 4.294, 7.215], [6.672, 10.283, 8.592], [7.026, 10.08, 13.06], [5.939, 0.567, 13.783], [5.058, 1.201, 6.212], [8.795, 2.979, 13.016], [3.952, 9.093, 5.814], [9.998, 10.391, 9.689], [4.401, 7.62, 5.278], [2.312, 8.982, 5.856], [0.42, 6.954, 6.992], [2.389, 0.352, 14.811], [8.428, 6.353, 7.491], [4.396, 3.29, 9.681], [5.656, 6.439, 7.301], [3.332, 2.17, 10.231], [4.059, 3.789, 8.153], [3.672, 5.938, 11.115], [4.422, 4.576, 10.678], [7.328, 3.317, 9.384], [4.502, 2.638, 5.762], [7.608, 0.792, 7.693], [0.862, 3.185, 7.69], [8.03, 2.126, 8.565], [0.021, 6.492, 12.3], [1.725, 0.441, 11.894], [1.098, 5.14, 9.997], [9.959, 5.845, 7.731], [2.048, 3.235, 6.59], [0.725, 7.969, 12.143], [10.395, 0.1, 8.127], [7.182, 6.625, 9.777], [1.39, 3.783, 9.117], [3.802, 5.15, 5.958], [4.547, 9.643, 9.912], [8.149, 0.29, 12.129], [8.996, 0.065, 7.264], [0.553, 5.176, 11.523], [7.829, 6.319, 16.991], [0.916, 9.347, 7.866], [7.946, 5.71, 10.922], [5.911, 2.694, 9.905], [7.791, 9.274, 14.255], [6.688, 1.162, 6.377], [2.433, 6.045, 10.068], [2.917, 7.122, 7.474], [9.067, 6.814, 11.492], [3.203, 0.419, 20.501], [0.549, 0.859, 19.971], [2.681, 8.045, 17.656], [6.716, 0.269, 24.785], [0.484, 6.454, 15.702], [4.295, 4.885, 16.856], [8.646, 6.046, 23.144], [0.4, 6.567, 17.745], [6.363, 6.446, 16.338], [9.91, 4.005, 22.403], [9.631, 9.108, 17.505], [9.745, 7.65, 19.02], [2.755, 7.192, 19.519], [10.09, 5.492, 19.824], [2.311, 1.502, 19.058], [6.9, 10.339, 19.914], [10.422, 2.392, 21.31], [5.244, 5.846, 23.654], [9.098, 7.501, 21.035], [5.566, 2.347, 21.84], [9.666, 2.736, 17.832], [3.556, 9.437, 23.612], [9.748, 0.504, 18.292], [10.272, 5.919, 21.83], [7.582, 7.624, 22.438], [3.884, 2.904, 20.175], [6.353, 4.658, 19.448], [10.34, 10.206, 13.449], [6.628, 4.847, 24.628], [7.79, 6.946, 18.525], [0.348, 7.547, 22.908], [5.476, 9.888, 23.594], [9.445, 9.404, 15.411], [8.982, 9.775, 19.918], [7.39, 2.712, 22.695], [6.295, 6.069, 21.924], [6.344, 1.884, 20.09], [3.43, 7.924, 21.242], [1.968, 2.509, 22.529], [0.919, 8.109, 20.103], [2.72, 0.581, 22.357], [6.042, 7.916, 23.764], [0.156, 4.54, 16.25], [6.021, 6.593, 19.975], [1.32, 3.3, 20.051], [6.361, 0.301, 21.977], [4.602, 4.133, 22.631], [9.348, 0.732, 16.062], [3.489, 6.577, 24.156], [2.862, 4.094, 21.565], [6.612, 8.388, 20.768], [2.587, 9.721, 16.577], [8.524, 9.303, 23.056], [9.868, 0.837, 22.499], [3.583, 0.843, 17.348], [8.881, 2.433, 24.734], [2.635, 3.93, 14.491], [1.817, 5.672, 22.122], [4.436, 1.323, 23.181], [0.622, 4.5, 18.337], [0.431, 2.311, 14.719], [8.158, 0.962, 23.615], [7.73, 0.976, 18.266], [10.184, 9.288, 21.776], [8.282, 4.088, 23.829], [8.841, 2.706, 20.247], [5.633, 2.94, 17.723], [5.728, 9.862, 18.503], [2.439, 7.705, 22.912], [1.435, 9.636, 22.66], [7.566, 3.032, 18.774], [4.362, 4.335, 18.766], [5.784, 0.787, 16.886], [4.878, 5.473, 14.54], [1.853, 9.46, 13.344], [2.423, 2.355, 15.658], [10.4, 1.76, 12.905], [10.366, 6.144, 13.833], [4.324, 8.936, 15.82], [9.177, 2.992, 15.839], [4.117, 5.593, 20.441], [4.362, 7.034, 16.451], [2.401, 5.315, 18.788], [9.46, 9.268, 11.327], [1.209, 0.425, 17.59], [7.252, 2.388, 15.935], [6.004, 4.15, 15.91], [4.714, 6.964, 18.505], [2.578, 6.449, 15.199], [7.929, 4.655, 17.216], [0.911, 8.62, 15.277], [2.155, 3.041, 17.548], [4.602, 2.298, 15.21], [3.846, 1.841, 12.713], [8.948, 7.067, 16.047]]}, "structure_after_r2SCAN": {"cell_angstrom": [10.5, 10.5, 30.0], "elements": "Si O O Si Si Si Si O O Si Si O Si O O O O O O Si O O Si O O O O Si O Si O Si O O O O O O Si O O O Si O Si O Si Si O Si O Si Si O O Si O O O O O O O Si O Si O O O O O O O O O O Hf O O O O O O Hf Hf O Hf Hf Hf Hf O Hf O O Hf Hf Hf O O O O O O Hf Hf O O O O O O O Hf O O Hf O O O O O Hf O Hf O O O O O O O Hf O Hf O Hf Hf O O O Hf O Hf Hf Dy O Zr Zr Zr O O Zr O Zr O Dy O O Zr O O O O O O O O", "tags": "11100111110010101000110110011010100010101011100001110010100110110111010111121121121111111211121121112122112111212211122121112212122112112111221111111111111111111111111", "positions_angstrom": [[5.121, 1.862, 13.604], [4.588, 7.157, 10.838], [5.98, 8.947, 12.116], [3.596, 3.694, 6.606], [5.059, 10.08, 8.426], [7.504, 3.882, 13.087], [3.312, 5.321, 14.111], [6.2, 2.92, 13.067], [1.57, 2.891, 12.006], [4.619, 8.719, 11.274], [6.963, 6.134, 8.193], [6.933, 4.547, 8.484], [2.671, 1.798, 11.555], [4.485, 0.013, 5.215], [7.771, 4.449, 14.566], [4.47, 0.942, 7.73], [3.031, 5.843, 12.588], [0.477, 1.61, 7.873], [4.698, 9.013, 7.278], [1.615, 8.083, 7.065], [3.394, 9.001, 12.271], [10.363, 5.951, 9.268], [4.222, 6.594, 6.559], [8.381, 4.183, 10.336], [7.098, 5.17, 12.168], [10.227, 4.294, 7.215], [6.672, 10.283, 8.592], [6.87, 9.959, 13.042], [5.881, 0.453, 13.912], [5.058, 1.201, 6.212], [8.842, 2.971, 12.824], [3.952, 9.093, 5.814], [9.971, 10.409, 9.677], [4.401, 7.62, 5.278], [2.312, 8.982, 5.856], [0.42, 6.954, 6.992], [2.29, 0.413, 14.64], [8.428, 6.353, 7.491], [4.402, 3.269, 9.662], [5.656, 6.439, 7.301], [3.346, 2.112, 10.115], [4.059, 3.789, 8.153], [3.62, 5.9, 11.087], [4.357, 4.52, 10.69], [7.338, 3.319, 9.38], [4.502, 2.638, 5.762], [7.608, 0.792, 7.693], [0.862, 3.185, 7.69], [8.03, 2.126, 8.565], [-0.042, 6.498, 12.272], [1.674, 0.505, 11.76], [1.063, 5.13, 9.996], [9.959, 5.845, 7.731], [2.048, 3.235, 6.59], [0.615, 7.984, 12.097], [10.395, 0.1, 8.127], [7.155, 6.642, 9.756], [1.39, 3.783, 9.117], [3.802, 5.15, 5.958], [4.532, 9.622, 9.89], [7.85, 0.161, 11.987], [8.996, 0.065, 7.264], [0.493, 5.17, 11.509], [7.722, 6.45, 16.784], [0.916, 9.347, 7.866], [7.908, 5.704, 10.888], [5.922, 2.698, 9.891], [7.75, 9.172, 14.157], [6.688, 1.162, 6.377], [2.387, 6.036, 10.042], [2.917, 7.122, 7.474], [8.994, 6.798, 11.492], [3.054, 0.407, 20.34], [0.429, 0.928, 19.78], [2.487, 8.145, 17.483], [6.546, 0.308, 24.616], [0.515, 6.502, 15.633], [4.37, 5.124, 16.772], [8.476, 6.084, 22.975], [0.24, 6.645, 17.628], [6.287, 6.702, 16.084], [9.74, 4.044, 22.234], [9.598, 9.196, 17.355], [9.584, 7.734, 18.886], [2.602, 7.264, 19.362], [9.922, 5.552, 19.678], [2.22, 1.545, 18.934], [6.758, 10.348, 19.744], [10.242, 2.438, 21.138], [5.074, 5.884, 23.485], [8.946, 7.546, 20.884], [5.397, 2.371, 21.651], [9.55, 2.813, 17.68], [3.387, 9.475, 23.443], [9.621, 0.592, 18.13], [10.102, 5.962, 21.688], [7.413, 7.662, 22.269], [3.741, 2.894, 20.085], [6.174, 4.662, 19.233], [10.239, 10.308, 13.245], [6.459, 4.885, 24.459], [7.658, 7.038, 18.333], [0.179, 7.585, 22.739], [5.306, 9.926, 23.425], [9.381, 9.434, 15.289], [8.863, 9.81, 19.746], [7.22, 2.75, 22.526], [6.12, 6.092, 21.747], [6.204, 1.904, 19.906], [3.305, 7.902, 21.105], [1.798, 2.547, 22.36], [0.775, 8.179, 19.956], [2.551, 0.619, 22.188], [5.872, 7.955, 23.595], [0.113, 4.596, 16.153], [5.849, 6.57, 19.808], [1.181, 3.372, 19.888], [6.192, 0.34, 21.808], [4.432, 4.171, 22.462], [9.224, 0.778, 15.876], [3.32, 6.616, 23.987], [2.7, 4.128, 21.438], [6.481, 8.396, 20.584], [2.44, 9.814, 16.423], [8.355, 9.341, 22.886], [9.699, 0.876, 22.33], [3.475, 0.889, 17.214], [8.711, 2.471, 24.565], [2.517, 3.976, 14.5], [1.647, 5.71, 21.953], [4.267, 1.362, 23.012], [0.467, 4.583, 18.239], [0.402, 2.365, 14.665], [7.989, 1.0, 23.446], [7.608, 0.977, 18.1], [10.016, 9.328, 21.634], [8.113, 4.127, 23.66], [8.684, 2.729, 20.042], [5.421, 2.932, 17.546], [5.605, 9.891, 18.328], [2.27, 7.743, 22.743], [1.265, 9.674, 22.491], [7.369, 3.048, 18.563], [4.108, 4.265, 18.541], [5.667, 0.767, 16.684], [4.896, 5.14, 14.265], [1.734, 9.496, 13.205], [2.371, 2.369, 15.616], [10.531, 1.878, 12.818], [10.342, 6.141, 13.8], [4.23, 9.131, 15.74], [9.113, 3.034, 15.703], [3.944, 5.583, 20.182], [4.327, 7.256, 16.456], [2.252, 5.43, 18.53], [9.332, 9.302, 11.308], [1.089, 0.67, 17.331], [7.192, 2.451, 15.96], [5.934, 4.195, 15.783], [4.564, 7.281, 18.455], [2.667, 6.493, 15.125], [7.768, 4.79, 17.022], [0.855, 8.676, 15.11], [2.312, 3.161, 17.506], [4.543, 2.332, 15.059], [3.936, 1.665, 12.554], [8.914, 7.144, 15.886]]}, "notes_on_the_results": {"known_limit": "Where our DFT code holds a lanthanide's 4f shell in the core, it uses pslibrary's PAW files with an added f projector. That projector was set by agreement with VASP, so a repeat in VASP isn't wholly independent. "}, "run_times": ["melt and quench of 2 cells with the learned potential PET-MAD, 64 runs (167 atoms): 2,020 to 5,222 s each on 4 vCPUs (AMD EPYC, Intel Xeon).", "r²SCAN relaxation in our DFT code, 128 runs (167 atoms): 122 to 805 s each on 16 vCPUs (AMD EPYC, Intel Xeon).", "HSE06 single point in our DFT code, 4 runs (167 atoms): 458 to 646 s each on 16 vCPUs (AMD EPYC)."]}